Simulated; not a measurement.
{"formula": "La2Ag3Zn2", "space_group": "Cmcm", "property": "optical response and colour of a metal", "method": {"name": "r²SCAN", "program": "dft", "known_error": "In our tests on 21 metals, its reflectance near 633 nm missed the measured one by 4 percentage points in the median, but by 19 to 28 in copper, TiN and AuAl₂, and in an earlier test by 38 in VN."}, "notes": ["The spectrum is that of independent particles, without local fields or spin–orbit coupling. The free electrons' damping isn't calculated, but taken as 0.1 eV. The transitions between bands are smeared by 0.1 eV, and their lifetimes, which would smooth peaks and dips, are left out.", "A reflectance is a flat surface's at normal incidence, and the colour is that of its mirror reflection in daylight. They and ε are means over polarisations. The film is free-standing and has that mean ε, and the sunlight is AM1.5G. The sphere is far smaller than the wavelength, and a value for a range is a mean over photon energy.", "r²SCAN puts the filled d bands of Ag too high, so any transitions from them begin too low, in a true metal by some tenths of an eV. r²SCAN misplaces the f levels of La, so the transitions from or to them are unreliable.", "The lowest plasmon is taken as the first energy at which ε₁ rises through zero with an ε₂ under 2, or under 5 if that zero is sharp. The strongest peak of energy loss can lie far higher. Over 8 eV ε₁ often grazes zero, so the plasmon can be many eV wide, and another zero could have counted. Its energy hasn't been tested against measurement."], "values": {"unscreened_plasma_energy_of_free_electrons_eV": 3.0, "least_unscreened_plasma_energy_over_polarisations_eV": 2.37, "polarisation_of_plasmon_and_onset": "along a", "lowest_plasmon_eV": 11.05, "interband_onset_eV": null, "reflectance_percent": {"450 nm": 56, "550 nm": 61, "633 nm": 62, "650 nm": 62}, "permittivity_at_633_nm": {"ε1": -8.0, "ε2": 14}, "interband_ε2": {"0.5 eV": 112, "0.75 eV": 71, "1 eV": 42, "1.25 eV": 30, "1.5 eV": 20, "2 eV": 14, "3 eV": 7.4, "5 eV": 5.9}, "plasmonic_quality_−ε1/ε2_at_633_nm": 0.55, "colour_CIELAB": {"L*": 82, "a*": 0, "b*": 5, "C*": 5}, "sunlight_absorbed_by_an_opaque_piece_percent": 33, "daylight_through_a_10_nm_film_percent": 32, "width_of_hyperbolic_range_eV": 0.0, "absorption_of_a_small_sphere_in_water_um2_per_um3": {"400 to 700 nm": 25, "700 to 1350 nm": 4.7}, "mean_interband_ε2_from_800_to_2500_nm": 50}, "structure": {"cell": {"a": 4.423, "b": 19.833, "c": 7.359}, "sites": [["La", "4c", 0, 0.0619, 0.25], ["La", "4c", 0, 0.837, 0.25], ["Ag", "4c", 0, 0.2238, 0.25], ["Ag", "8f", 0, 0.4362, 0.0642], ["Zn", "8f", 0, 0.3103, 0.5663]], "relaxed_in": "r²SCAN", "starting_structure": "a calculated one from the Alexandria database"}, "ground_state": {"method": "r²SCAN", "program": "dft", "energy_above_hull_meV_per_atom": 52, "magnetic_order": "none"}, "notes_on_the_results": {"notes": ["The free electrons' plasma energy is 3.00 eV (3.6 along a, 2.4 along b and 2.9 along c). The plasmon is given for light polarised along a, where the crystal conducts best. That polarisation's ε₁ first rises through zero at 3.86 eV, but with an ε₂ of 5.7 that is too damped to count as a plasmon. The lowest zero that is sharp, or has little loss, is the plasmon at 11.05 eV.", "Up to 8 eV, the mean ε₂ of the transitions between bands has a local peak of 6.6 at 5.4 eV. For light polarised along a, the ε₂ of the transitions between bands is already over 1 at 0.3 eV, the lowest energy that is looked at, so no onset is given. A clear window, in which it stays under 1 just above the plasmon, is looked for only where the plasmon lies under 5 eV.", "At 633 nm, by axis, ε is −7.2 + 13i along a, −11 + 15i along b and −5.3 + 15i along c. Depending on the polarisation, it reflects 60% along a, 67% along b and 57% along c, a contrast of 10 points.", "The absorption of a small sphere of it in water has no strong, clear peak between 0.5 and 5 eV, but rises to 65 μm² per μm³ by 5 eV. The sphere's plasmon needs ε₁ near −3.5 and a small ε₂.", "From 4.81 eV to 5.28 eV, ε₁ is negative for one polarisation and positive for another, and that is the widest of several such stretches. But to count as hyperbolic it has to be larger in size than ε₂ in both, and no such range is 0.05 eV wide. Within that stretch it comes nearest at 4.96 eV, where ε is 0.86 + 5.9i along a, 0.82 + 5.1i along b and −1.3 + 6.7i along c."]}, "run_times": {"this_property": ["r²SCAN single point with independent-particle optics (14 atoms, 200 k-points, 100-point k-mesh for the optics, 244 bands, k·p interpolation between the k-points): 10 min on 4 vCPUs (Intel Xeon)."]}}